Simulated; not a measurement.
{"series": "Ions by the loss of X from Mg(NMe2)X, in the gas", "what_changes": "the ligand X", "about": "These values are gathered from the members' own records, and the series may have further members that aren't given here. A pair of members is compared in the methods that have both. The methods disagree on it if two put it in opposite orders, each by more than any stated margin, and it's otherwise too close to tell if one is within that margin. Signs are counted likewise. A percentage is null where the mean size is within the margin. Agreement between methods doesn't show that they're right.", "quantities": [{"quantity": "the threshold at 0 K of dissociative attachment, with the electron on what is lost, in eV", "methods_and_checks": ["A threshold is the least energy that an electron has to bring for the parts at rest, with no barrier or resonance calculated, and a negative one means that the step gives out energy. Single points in PySCF, in a triple-zeta basis with diffuse functions (quadruple zeta for CCSD(T)), on ωB97X-D3(BJ) structures, with a shared spin–orbit shift and, unless the value is vertical, zero-point energy. A member may never have been made. Each ion has the lowest form that any start reached. Other isomers weren't searched for, and may lie lower. Thresholds of attachment aren't checked against measurements."], "members": [{"member": "e⁻ + MgH(NMe2) → Mg(NMe2) + H⁻ (X = H)", "ωB97M-V": 2.31, "PBE0-D3(BJ)": 2.19, "r²SCAN-D4": 2.13, "B2GP-PLYP-D3(BJ)": 2.34, "CCSD(T)": 2.25}, {"member": "e⁻ + MgCl(NMe2) → Mg(NMe2) + Cl⁻ (X = Cl)", "ωB97M-V": 1.32, "PBE0-D3(BJ)": 1.16, "r²SCAN-D4": 1.17, "B2GP-PLYP-D3(BJ)": 1.25, "CCSD(T)": 1.31}, {"member": "e⁻ + Mg(NMe2)2 → Mg(NMe2) + NMe2⁻ (X = NMe2, dimethylamido)", "ωB97M-V": 2.44, "PBE0-D3(BJ)": 2.23, "r²SCAN-D4": 2.14, "B2GP-PLYP-D3(BJ)": 2.38, "CCSD(T)": 2.45}, {"member": "e⁻ + Mg(NMe2)(OH) → Mg(NMe2) + OH⁻ (X = OH, hydroxo)", "ωB97M-V": 3.01, "PBE0-D3(BJ)": 2.83, "r²SCAN-D4": 2.84, "B2GP-PLYP-D3(BJ)": 2.89, "CCSD(T)": 2.97}], "agreement": {"margin": 0.05, "all methods": {"on_each_member's_sign": {"agree": 4, "disagree": 0}, "on_each_pair's_order": {"agree": 5, "disagree": 0, "too_close_to_tell": 1}}, "PBE0-D3(BJ) against ωB97M-V": {"on_each_member's_sign": {"agree": 4, "disagree": 0}, "on_each_pair's_order": {"agree": 5, "disagree": 0, "too_close_to_tell": 1}, "mean_difference": -0.167, "mean_absolute_difference_as_percent_of_the_mean_size": 7.4, "mean_absolute_difference_in_changes_between_members_as_percent_of_their_mean_size": 5.6}, "r²SCAN-D4 against ωB97M-V": {"on_each_member's_sign": {"agree": 4, "disagree": 0}, "on_each_pair's_order": {"agree": 5, "disagree": 0, "too_close_to_tell": 1}, "mean_difference": -0.2, "mean_absolute_difference_as_percent_of_the_mean_size": 8.8, "mean_absolute_difference_in_changes_between_members_as_percent_of_their_mean_size": 8.8}, "B2GP-PLYP-D3(BJ) against ωB97M-V": {"on_each_member's_sign": {"agree": 4, "disagree": 0}, "on_each_pair's_order": {"agree": 5, "disagree": 0, "too_close_to_tell": 1}, "mean_difference": -0.055, "mean_absolute_difference_as_percent_of_the_mean_size": 3.1, "mean_absolute_difference_in_changes_between_members_as_percent_of_their_mean_size": 8.8}, "CCSD(T) against ωB97M-V": {"on_each_member's_sign": {"agree": 4, "disagree": 0}, "on_each_pair's_order": {"agree": 6, "disagree": 0}, "mean_difference": -0.025, "mean_absolute_difference_as_percent_of_the_mean_size": 1.3, "mean_absolute_difference_in_changes_between_members_as_percent_of_their_mean_size": 4.6}}}, {"quantity": "the threshold at 0 K of dissociative ionisation, in eV", "methods_and_checks": ["A threshold is the least energy that an electron has to bring for the parts at rest, with no barrier or resonance calculated, and a negative one means that the step gives out energy. Single points in PySCF, in a triple-zeta basis with diffuse functions (quadruple zeta for CCSD(T)), on ωB97X-D3(BJ) structures, with a shared spin–orbit shift and, unless the value is vertical, zero-point energy. A member may never have been made. Each ion has the lowest form that any start reached. Other isomers weren't searched for, and may lie lower. The check that follows covers only the members that are marked as within it. On 16 measured thresholds of dissociative ionisation (of halomethanes, three hydrides and three carbonyls), ωB97M-V is off by a mean of 0.25 eV (2.1%), which passes the limit of 3% that was set beforehand, as do its trends."], "members": [{"member": "e⁻ + MgH(NMe2) → Mg(NMe2)⁺ + H + 2 e⁻ (X = H)", "note": "In ωB97M-V the form found of Mg(NMe2)⁺ lies 0.06 eV above Mg and NMe2⁺ (rearranged), so it's at best metastable, and a loose complex of those would be lower. The singlet of Mg(NMe2)⁺ lies too close to its triplet to be sure of its spin.", "ωB97M-V": 9.92, "PBE0-D3(BJ)": 9.55, "r²SCAN-D4": 9.54, "B2GP-PLYP-D3(BJ)": 9.71, "CCSD(T)": 9.96}, {"member": "e⁻ + MgCl(NMe2) → Mg(NMe2)⁺ + Cl + 2 e⁻ (X = Cl)", "note": "In ωB97M-V the form found of Mg(NMe2)⁺ lies 0.06 eV above Mg and NMe2⁺ (rearranged), so it's at best metastable, and a loose complex of those would be lower. The singlet of Mg(NMe2)⁺ lies too close to its triplet to be sure of its spin.", "ωB97M-V": 11.75, "PBE0-D3(BJ)": 11.46, "r²SCAN-D4": 11.47, "B2GP-PLYP-D3(BJ)": 11.62, "CCSD(T)": 11.82}, {"member": "e⁻ + Mg(NMe2)2 → Mg(NMe2)⁺ + NMe2 + 2 e⁻ (X = NMe2, dimethylamido)", "note": "In ωB97M-V the form found of Mg(NMe2)⁺ lies 0.06 eV above Mg and NMe2⁺ (rearranged), so it's at best metastable, and a loose complex of those would be lower. The singlet of Mg(NMe2)⁺ lies too close to its triplet to be sure of its spin.", "ωB97M-V": 9.75, "PBE0-D3(BJ)": 9.41, "r²SCAN-D4": 9.27, "B2GP-PLYP-D3(BJ)": 9.71, "CCSD(T)": 9.95}, {"member": "e⁻ + Mg(NMe2)(OH) → Mg(NMe2)⁺ + OH + 2 e⁻ (X = OH, hydroxo)", "note": "In ωB97M-V the form found of Mg(NMe2)⁺ lies 0.06 eV above Mg and NMe2⁺ (rearranged), so it's at best metastable, and a loose complex of those would be lower. The singlet of Mg(NMe2)⁺ lies too close to its triplet to be sure of its spin.", "ωB97M-V": 11.56, "PBE0-D3(BJ)": 11.18, "r²SCAN-D4": 11.18, "B2GP-PLYP-D3(BJ)": 11.49, "CCSD(T)": 11.74}], "agreement": {"margin": 0.05, "all methods": {"on_each_member's_sign": {"agree": 4, "disagree": 0}, "on_each_pair's_order": {"agree": 5, "disagree": 0, "too_close_to_tell": 1}}, "PBE0-D3(BJ) against ωB97M-V": {"on_each_member's_sign": {"agree": 4, "disagree": 0}, "on_each_pair's_order": {"agree": 6, "disagree": 0}, "mean_difference": -0.345, "mean_absolute_difference_as_percent_of_the_mean_size": 3.2, "mean_absolute_difference_in_changes_between_members_as_percent_of_their_mean_size": 3.9}, "r²SCAN-D4 against ωB97M-V": {"on_each_member's_sign": {"agree": 4, "disagree": 0}, "on_each_pair's_order": {"agree": 6, "disagree": 0}, "mean_difference": -0.38, "mean_absolute_difference_as_percent_of_the_mean_size": 3.5, "mean_absolute_difference_in_changes_between_members_as_percent_of_their_mean_size": 7.9}, "B2GP-PLYP-D3(BJ) against ωB97M-V": {"on_each_member's_sign": {"agree": 4, "disagree": 0}, "on_each_pair's_order": {"agree": 5, "disagree": 0, "too_close_to_tell": 1}, "mean_difference": -0.112, "mean_absolute_difference_as_percent_of_the_mean_size": 1.0, "mean_absolute_difference_in_changes_between_members_as_percent_of_their_mean_size": 7.5}, "CCSD(T) against ωB97M-V": {"on_each_member's_sign": {"agree": 4, "disagree": 0}, "on_each_pair's_order": {"agree": 5, "disagree": 0, "too_close_to_tell": 1}, "mean_difference": 0.123, "mean_absolute_difference_as_percent_of_the_mean_size": 1.1, "mean_absolute_difference_in_changes_between_members_as_percent_of_their_mean_size": 7.7}}}, {"quantity": "the threshold at 0 K of dissociative attachment, with the electron on what remains, in eV", "methods_and_checks": ["A threshold is the least energy that an electron has to bring for the parts at rest, with no barrier or resonance calculated, and a negative one means that the step gives out energy. Single points in PySCF, in a triple-zeta basis with diffuse functions (quadruple zeta for CCSD(T)), on ωB97X-D3(BJ) structures, with a shared spin–orbit shift and, unless the value is vertical, zero-point energy. A member may never have been made. Each ion has the lowest form that any start reached. Other isomers weren't searched for, and may lie lower. Thresholds of attachment aren't checked against measurements."], "members": [{"member": "e⁻ + MgH(NMe2) → Mg(NMe2)⁻ + H (X = H)", "ωB97M-V": 1.85, "PBE0-D3(BJ)": 1.63, "r²SCAN-D4": 1.75, "B2GP-PLYP-D3(BJ)": 1.77, "CCSD(T)": 1.76}, {"member": "e⁻ + MgCl(NMe2) → Mg(NMe2)⁻ + Cl (X = Cl)", "ωB97M-V": 3.68, "PBE0-D3(BJ)": 3.54, "r²SCAN-D4": 3.67, "B2GP-PLYP-D3(BJ)": 3.68, "CCSD(T)": 3.62}, {"member": "e⁻ + Mg(NMe2)2 → Mg(NMe2)⁻ + NMe2 (X = NMe2, dimethylamido)", "ωB97M-V": 1.69, "PBE0-D3(BJ)": 1.49, "r²SCAN-D4": 1.48, "B2GP-PLYP-D3(BJ)": 1.76, "CCSD(T)": 1.75}, {"member": "e⁻ + Mg(NMe2)(OH) → Mg(NMe2)⁻ + OH (X = OH, hydroxo)", "ωB97M-V": 3.49, "PBE0-D3(BJ)": 3.27, "r²SCAN-D4": 3.38, "B2GP-PLYP-D3(BJ)": 3.55, "CCSD(T)": 3.54}], "agreement": {"margin": 0.05, "all methods": {"on_each_member's_sign": {"agree": 4, "disagree": 0}, "on_each_pair's_order": {"agree": 5, "disagree": 0, "too_close_to_tell": 1}}, "PBE0-D3(BJ) against ωB97M-V": {"on_each_member's_sign": {"agree": 4, "disagree": 0}, "on_each_pair's_order": {"agree": 6, "disagree": 0}, "mean_difference": -0.195, "mean_absolute_difference_as_percent_of_the_mean_size": 7.3, "mean_absolute_difference_in_changes_between_members_as_percent_of_their_mean_size": 3.4}, "r²SCAN-D4 against ωB97M-V": {"on_each_member's_sign": {"agree": 4, "disagree": 0}, "on_each_pair's_order": {"agree": 6, "disagree": 0}, "mean_difference": -0.108, "mean_absolute_difference_as_percent_of_the_mean_size": 4.0, "mean_absolute_difference_in_changes_between_members_as_percent_of_their_mean_size": 8.0}, "B2GP-PLYP-D3(BJ) against ωB97M-V": {"on_each_member's_sign": {"agree": 4, "disagree": 0}, "on_each_pair's_order": {"agree": 5, "disagree": 0, "too_close_to_tell": 1}, "mean_difference": 0.0125, "mean_absolute_difference_as_percent_of_the_mean_size": 2.0, "mean_absolute_difference_in_changes_between_members_as_percent_of_their_mean_size": 6.7}, "CCSD(T) against ωB97M-V": {"on_each_member's_sign": {"agree": 4, "disagree": 0}, "on_each_pair's_order": {"agree": 5, "disagree": 0, "too_close_to_tell": 1}, "mean_difference": -0.01, "mean_absolute_difference_as_percent_of_the_mean_size": 2.4, "mean_absolute_difference_in_changes_between_members_as_percent_of_their_mean_size": 7.4}}}]}